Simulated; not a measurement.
{"fragment": "cyclo[CH(O)CH2CH2CHCHCH2CH2CH]", "formula": "C8H12O", "face": "Ir(100)", "about": "Part of a network of reactions for the thermal atomic layer deposition of Ir on itself. The slab was cut from the crystal at rev-vdW-DF2's lattice (a = 3.859 Å), and is 7.7 Å thick, with its lowest 60% of atoms held. In rev-vdW-DF2 its surface energy is 22% above that of the lowest face that was tried, (111). In rev-vdW-DF2's tests of this slab with Cl, CO and an adatom, a finer k-mesh than the energies' moved an energy of adsorption by up to 0.009 eV (0.5%), a wider cell (where the site was the same) by 0.02 eV (0.9%), and more held layers by 0.06 eV (3.3%), where the percentages are of those energies' mean size. This face is as it was cut. A real clean Ir(100) takes on a denser, nearly hexagonal top layer, which many adsorbates undo, and which wasn't calculated.", "method": "Plane-wave PAW DFT. rev-vdW-DF2 made the structures and vibrations, from starts that learned potentials proposed, and r²SCAN+rVV10, optB88-vdW and RPBE are single points on those structures. optB88-vdW is close kin to rev-vdW-DF2, so their agreement shows little, and RPBE has no dispersion, so it binds large fragments too weakly. A star marks what is adsorbed. Each fragment is alone in its cell on a clean face, where a film that grows is crowded and rough. Energies are electronic, with no zero-point energy unless they say so. The slab is Ir80, with its lowest 48 atoms held, in a cell of 1.19 nm² by 25 Å, with a dipole correction. Its k-mesh is 2×2 shifted for structures and 3×3 shifted for energies, which are extrapolated from a Gaussian smearing of 0.2 eV. Each energy had a search for lower electronic states. rev-vdW-DF2's also tested for a magnet, and the other methods have spin only where it found one. Free molecules and solids were relaxed in rev-vdW-DF2 too, in cells and meshes of their own, and each method has one cutoff for them and the slab. Atoms count as bonded within 1.22 times the sum of their covalent radii plus 0.1 Å, and hollows of different stacking aren't told apart. Wavenumbers are with the slab held still, so by the reduced mass the stretch of a bond to one of its atoms is too low, by up to about half where that atom is much the lighter.", "search": "The learned potential PET-MAD relaxed 112 starts, which were made by docking it at random sites. It then tried 96 changes to the lowest. Another learned potential relaxed 144 more starts. DFT relaxed 5 of the proposed structures.", "known_errors": ["Against 9 binding energies of H, O and small molecules on Ru, Rh and Ir, derived from measurements, the mean absolute error was 0.33 eV (29% of the mean size) in rev-vdW-DF2, 0.49 (43%) in r²SCAN+rVV10, 0.33 (29%) in optB88-vdW and 0.29 (25%) in RPBE. In rev-vdW-DF2, all of them were too strong. RPBE's error is mostly that of NH₃ and two alkanes, which it binds too weakly or not at all. In rev-vdW-DF2, 7 differences between them of over 0.2 eV (0.61 on average) were 25% off, and 100% had the right sign. So rev-vdW-DF2 missed our pass mark (0.2 eV and 25%, with differences under 50% off and 85% right in sign). Trends between faces are barely tested. No measured case had a halogen, a precursor or a large ligand, or was on Mo or a compound.", "A random 75 early fragments were searched again, about three times as hard and from another seed. In rev-vdW-DF2 that found a state over 0.1 eV lower (3% of a mean formation energy) in 6 of them, by at most 0.8 eV. The larger ones among them had had about 50 to 65 starts on PET-MAD, where later ones have 112."], "first_starts_that_became_something_else_on_PET-MAD": {"cyclo[C(O)CH2CH2CHCHCH2CH2CH]* + H*": 14, "[CH]1[CH][CH2][CH2][CH]2[O][CH]2[CH2][CH2]1*": 8, "cyclo[CCH2CH2CHCH(O)CH2CH2CH]* + H*": 7, "cyclo[C(O)CH2CH2CH2CHCHCH2CH2]*": 4, "others": 28}, "formation_energy_eV": {"reaction": "H2O(g) + 8 CH4(g) → cyclo[CH(O)CH2CH2CHCHCH2CH2CH]* + 11 H2(g)", "rev-vdW-DF2": 6.19, "r²SCAN+rVV10": 6.61, "optB88-vdW": 6.26, "RPBE": 9.87, "range": "3.68 eV, 51% of their mean size (0.42 eV without RPBE)", "signs": "agree"}, "in_rev-vdW-DF2": {"bonded": "O to 2 Ir; C to 1 Ir (×2); C to 2 Ir; H to 1 Ir", "bonds_to_the_slab_Å": {"O1–Ir(s)": [2.07, 2.13], "C4–Ir(s)": [2.14], "C12–Ir(s)": [2.23, 2.39], "C14–Ir(s)": [2.09], "H15–Ir(s)": [1.91]}, "own_bonds_Å": {"O1–C2": 1.44, "C2–C4": 1.56, "C4–C6": 1.53, "C6–C9": 1.54, "C9–C12": 1.52, "C12–H13": 1.15, "C12–C14": 1.47, "C14–H15": 1.17, "C14–C16": 1.52, "C2–C19": 1.53, "C16–C19": 1.54}, "bader_charge_e": -0.62, "bader_charges_e": {"O1": -0.94, "C2": 0.46, "C4": -0.13, "C6": 0.04, "C9": 0.06, "C12": -0.18, "C14": -0.15, "C16": 0.04, "C19": 0.04}, "work_function_eV": {"clean": 5.81, "with_it": 4.49}, "d_band_centre_of_the_bonded_atoms_when_clean_eV": -2.02, "largest_move_of_a_slab_atom_Å": 0.11, "wavenumbers_cm-1": "90 111 130 199 209 237 267 277 299 317 359 404 428 457 492 581 627 685 698 750 788 815 824 877 922 943 963 999 1011 1037 1055 1110 1120 1155 1184 1195 1206 1234 1252 1257 1279 1295 1304 1324 1334 1348 1355 1402 1403 1419 1443 2109 2366 2847 2862 2875 2887 2898 2900 2916 2944 2974 2983", "poses_and_their_eV_above_it_on_the_structures_mesh": [["O to 2 Ir; C to 1 Ir (×3)", -0.03], ["O to 2 Ir; C to 1 Ir (×2); C to 2 Ir; H to 1 Ir", 0.0], ["O to 2 Ir; C to 2 Ir (×3); H to 1 Ir (×3)", 0.1], ["O to 1 Ir; C to 1 Ir (×2); C to 2 Ir", 0.24]], "structure_Å": "O1 0.00 0.00 1.60; C2 -0.22 -1.00 2.61; H3 -0.93 -0.49 3.30; C4 -1.01 -2.26 2.14; H5 -2.07 -2.02 2.31; C6 -0.76 -3.54 2.94; H7 -1.09 -3.37 3.99; H8 -1.47 -4.30 2.55; C9 0.64 -4.18 3.01; H10 0.50 -5.27 3.08; H11 1.14 -3.88 3.94; C12 1.65 -3.94 1.89; H13 2.33 -4.86 1.77; C14 2.50 -2.74 1.88; H15 3.63 -3.04 1.82; C16 2.40 -1.61 2.89; H17 2.88 -0.73 2.41; H18 3.05 -1.86 3.75; C19 1.04 -1.18 3.47; H20 1.22 -0.20 3.94; H21 0.75 -1.84 4.30; Ir(s) -1.38 0.11 0.06; Ir(s) 1.48 0.09 0.07; Ir(s) -1.28 -2.63 0.05; Ir(s) 1.42 -5.43 0.05; Ir(s) 1.40 -2.63 0.11; Ir(s) 4.22 -2.64 0.05"}, "doubts": ["Some of these results are doubtful; see the notes after them."], "notes_on_the_results": {"doubts": ["In DFT 1 of its 5 starts didn't stay whole, and the lowest of those became cyclo[CCH(O)CH2CH2CHCHCH2CH2]* + H*, so this minimum may be a high and short-lived one, whose energy is no guide to how strongly the face binds it."]}, "run_times": ["a search for a fragment's poses with the learned potential PET-MAD (101 atoms): 794 s on 16 vCPUs (AMD EPYC).", "relaxations with a learned potential, and not DFT (101 atoms): 24 s on one shared H100.", "rev-vdW-DF2 relaxation of a slab, 6 runs (80 to 101 atoms): 58 to 255 s each on 16 vCPUs (AMD EPYC, Intel Xeon).", "rev-vdW-DF2 single point on a slab, with a search for lower electronic states, 4 runs (80 to 101 atoms): 29 to 692 s each on 16 vCPUs (AMD EPYC).", "r²SCAN+rVV10 single point on a slab, with a search for lower electronic states, 2 runs (80 to 101 atoms): 193 to 336 s each on 16 vCPUs (AMD EPYC).", "optB88-vdW single point on a slab, with a search for lower electronic states, 2 runs (80 to 101 atoms): 49 to 112 s each on 16 vCPUs (AMD EPYC, Intel Xeon).", "RPBE single point on a slab, with a search for lower electronic states, 2 runs (80 to 101 atoms): 56 to 251 s each on 16 vCPUs (AMD EPYC, Intel Xeon).", "rev-vdW-DF2 force constants of an adsorbate by finite differences in the DFT code, 4 runs (101 atoms): 1,074 to 2,480 s each on 16 vCPUs (Intel Xeon)."]}